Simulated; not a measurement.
{"formula": "Er", "space_group": "P6_3/mmc", "property": "relaxed structure and ground state", "method": {"name": "MS2", "program": "VASP 6.6.1", "in_general": "The crystal is relaxed with density functional theory in VASP, a plane-wave PAW code, using MS2, a meta-GGA functional, with spin. DFT starts from a learned potential's guess (PET-MAD or PET-OMat) where that lies near the starting structure, and from the starting structure too where the guess goes far. A few collinear magnetic orders are tried wherever a moment survives, and the relaxation keeps the starting symmetry unless such an order lowers it. All this is at 0 K, for perfectly ordered crystals, without zero-point energy, spin–orbit coupling, a Hubbard U or long-range dispersion forces. VASP gives the energies, forces and stresses, and our own optimiser moves the atoms and the cell, with the stress corrected for the finite cutoff. In our tests, runs on one structure settled in states up to 0.17 eV per atom apart, and volumes were up to 8% too small.", "caveats": ["Holding 4f in the core can leave false steps in formation energy against La and Lu, which keep it in the valence. We haven't measured them in MS2. A frozen 4f shell overstates the lanthanides' contraction. In our r²SCAN tests against measured cells, insulators' volumes were typically 2% too large with Pr or Nd and 1 to 2% too small with Dy to Tm, against 0.5% too large with Y, La or Lu.", "Our PAW files hold the 4f electrons of Er in the core, as those of a trivalent ion, so its 4f moments and levels are left out unless a method treats that shell by name."]}, "notes": ["Er is calculated as trivalent, with its 4f electrons held in the core, so their moment and levels are left out.", "Holding 4f in the core can leave false steps in formation energy against La and Lu, which keep it in the valence. We haven't measured them in MS2. A frozen 4f shell overstates the lanthanides' contraction. In our r²SCAN tests against measured cells, insulators' volumes were typically 2% too large with Pr or Nd and 1 to 2% too small with Dy to Tm, against 0.5% too large with Y, La or Lu."], "values": {"volume_Å3_per_atom": 29.4, "density_g_per_cm3": 9.45, "formation_energy_eV_per_atom": 0.0, "band_gap_eV": 0.0, "magnetic_order_without_4f_moments": "none"}, "structure": {"cell": {"a": 3.526, "c": 5.46}, "sites": [["Er", "2c", "1/3", "2/3", 0.25]], "relaxed_in": "MS2", "starting_structure": "a measured one from the Crystallography Open Database", "before_relaxation": {"space_group": "P6_3/mmc", "cell": {"a": 3.559, "c": 5.587}, "sites": [["Er", "2c", "1/3", "2/3", 0.25]]}}, "measured": ["Measured at an unlisted temperature: a = 3.559 Å and c = 5.587 Å (Spedding et al., Acta Crystallographica, 1956; COD 9010995). The relaxed volume is 4.1% smaller."], "notes_on_the_results": {"notes": ["Relaxed Er: space group P6_3/mmc, 2 atoms in the primitive cell, 29.40 Å³ per atom, 9.45 g/cm³", "Neighbours: Er has 12 Er (6 at 3.41 and 6 at 3.53 Å) [anticuboctahedron].", "Formation energy: 0.000 eV per atom, from hcp Er (space group P6_3/mmc).", "Magnetism: no moments. Er's 4f moment is left out, since its 4f electrons are held in the core.", "This is the lowest state found from five collinear starts. On the structure relaxed from parallel spins, rougher runs with fewer k-points give the states these energies in meV per Er: parallel, −1.0; no moments, 0. With each relaxed and with the full k-points, none of them keeps its moments.", "Band gap (MS2): none, so it is a metal. The density of states at the Fermi level, averaged over about 0.1 eV, is 1.60 per eV per atom."]}, "run_times": {"this_calculation": ["VASP, MS2 single point, 7 runs (light settings): from 18 s (2 atoms, 847 k-points) to 1.7 min (4 atoms, 504 k-points, spin-polarised) on 4 vCPUs (AMD EPYC), summing to 5.4 min.", "The learned potential PET-OMat, finite-difference Hessian to precondition DFT's relaxation, 4 runs (2 atoms): 8 to 9 s each on 4 vCPUs (Intel Xeon), summing to 34 s.", "VASP, MS2 relaxation, 2 runs (2 atoms): 90 s (968 k-points, 4 steps) and 90 s (2,250 k-points, 3 steps) on 4 vCPUs (AMD EPYC).", "VASP, MS2 relaxation, 2 runs (2 atoms, 2,250 k-points, spin-polarised, 3 steps): 3.1 to 4.1 min each on 16 vCPUs (AMD EPYC).", "VASP, MS2 single point with band energies (2 atoms, 847 k-points, bands at 174 k-points): 1.9 min on 4 vCPUs (AMD EPYC).", "Together these used 2.6 vCPU-hours."]}}